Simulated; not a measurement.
{"formula": "Ag3WBr2Cl6", "space_group": "C2/m", "property": "band gap", "method": {"name": "HSE06, without phonons or spin–orbit coupling", "program": "dft", "known_error": "In our one test on a magnet of a 4d or 5d metal HSE06's gap was about 2 eV wider than the measured one, and in 44 magnetic insulators of 3d metals it missed by 0.7 eV on average."}, "notes": ["The least direct gap is taken within one spin.", "HSE06's band edges were sought on its k-mesh, at points where the ground state's bands lie at or near their edges, and where its own levels pointed to a narrower gap. So a place that symmetry doesn't fix is usually taken from those bands, and is only rough.", "HSE06 with spin–orbit coupling isn't set up here for magnets.", "Spin–orbit coupling, which is left out, may change this gap.", "An atomic sphere holds only a third to three quarters of a 4d or 5d ion's spin.", "Coordinates of k are in the reciprocal axes of the conventional cell.", "The remaining notes are on the crystal's structure and ground state.", "The magnetic orders were compared without spin–orbit coupling, which is strong on W, and can change which is lowest.", "r²SCAN+U+rVV10 can choose the wrong magnetic order, or give one to a crystal that really has none."], "caution": "The crystal's structure or ground state is in some doubt; see the notes after the results.", "structure": {"cell": {"a": 13.966, "b": 7.353, "c": 5.79, "beta": 94.07}, "sites": [["Ag", "2a", 0, 0, 0], ["Ag", "4f", 0.25, 0.25, 0.5], ["W", "2d", 0, 0.5, 0.5], ["Br", "4i", 0.1773, 0, 0.2152], ["Cl", "4i", 0.3657, 0, 0.7389], ["Cl", "8j", 0.0775, 0.2714, 0.7326]], "relaxed_in": "r²SCAN+U+rVV10 (U = 3 eV on W)", "starting_structure": "a calculated one from the Alexandria database"}, "values": {"band_gap_eV": 0.15, "gap_type": "indirect", "valence_top_at": "Γ", "conduction_bottom_at": "near k = (1, 0.31, 0)", "least_direct_gap_eV": 0.54, "least_direct_gap_at": "Γ", "band_gap_with_spin_orbit_eV": null, "sizes_of_the_largest_moments_within_atomic_spheres_μB": {"W": 0.67}}, "ground_state": {"method": "r²SCAN+U+rVV10", "program": "dft", "energy_above_hull_meV_per_atom": 16, "band_gap_eV": 0.0, "band_gap_with_spin_orbit_eV": 0.0, "magnetic_order": "ferromagnetic"}, "notes_on_the_results": {"notes": ["Both edges belong to the majority spin.", "The remaining notes are on the crystal's structure and ground state.", "The ground state's Fermi level lies about 0.5 eV below a gap of about 0.4 eV, with 1 hole between them for every 12 atoms.", "The crystal comes out as a metal with its U, which suits insulators: a U favours moments, and an order of charges or orbitals that would open a gap can be missed."]}, "run_times": {"this_property": ["HSE06 single point with band energies, 3 runs (12 atoms, 48 k-points, spin-polarised): from 39 s (bands at 5 k-points) to 75 s (bands at 8 k-points) on 16 vCPUs, summing to 2.6 min.", "PBEsol+U single point, 5 runs (12 atoms, 9 k-points, spin-polarised): 8 to 18 s each on 4 vCPUs (Intel Xeon), summing to 54 s.", "PBEsol+U search for the lowest filling of the orbitals (12 atoms, 9 k-points, spin-polarised, light settings): 69 s on 4 vCPUs (Intel Xeon).", "Together these used 50 vCPU-minutes."]}}